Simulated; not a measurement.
{"formula": "Ag10Si3S11", "space_group": "P-1", "property": "point defect", "of": {"defect": "S vacancy", "site": ["S", "2i", 0.285, 0.1564, 0.609]}, "method": {"name": "DD-RSH-CAM supercell at one k-point, with the atoms held where r²SCAN left them after a search in PBEsol, and corrected for its size", "program": "VASP 6.6.1, with our DFT code for the band gap and the permittivities, and pydefect 0.10.1 for the correction", "known_error": "Seven anion vacancies' levels were 0.2 eV from measured ones on average."}, "notes": ["Only the nearest neighbours are listed, so longer bonds may be left out.", "The remaining notes are on the crystal's structure and ground state.", "r²SCAN puts Cu's and Ag's filled d levels too high, so such a compound's gap is typically 0.6 to 1.1 eV too narrow, and can close."], "caution": "Some of these results are doubtful; see the notes after them.", "structure": {"cell": {"a": 6.433, "b": 12.389, "c": 13.569, "alpha": 68.7, "beta": 80.06, "gamma": 79.15}, "sites": [["Ag", "2i", 0.0087, 0.2668, 0.3129], ["Ag", "2i", 0.0588, 0.687, 0.4706], ["Ag", "2i", 0.1143, 0.9625, 0.6534], ["Ag", "2i", 0.2051, 0.5852, 0.0357], ["Ag", "2i", 0.2349, 0.4007, 0.8316], ["Ag", "2i", 0.2864, 0.8375, 0.1225], ["Ag", "2i", 0.2851, 0.3615, 0.6297], ["Ag", "2i", 0.3278, 0.0234, 0.9009], ["Ag", "2i", 0.3916, 0.9674, 0.2989], ["Ag", "2i", 0.3367, 0.7308, 0.8108], ["Si", "2i", 0.1938, 0.1793, 0.0639], ["Si", "2i", 0.3024, 0.5137, 0.3021], ["Si", "2i", 0.4845, 0.2094, 0.4604], ["S", "2i", 0.0168, 0.5258, 0.6647], ["S", "2i", 0.0312, 0.3285, 0.1049], ["S", "2i", 0.1053, 0.0175, 0.1782], ["S", "2i", 0.1111, 0.2021, 0.911], ["S", "2i", 0.1945, 0.8639, 0.5141], ["S", "2i", 0.285, 0.1564, 0.609], ["S", "2i", 0.3232, 0.6796, 0.3084], ["S", "2i", 0.3954, 0.1718, 0.3365], ["S", "2i", 0.4704, 0.4962, 0.1577], ["S", "2i", 0.4705, 0.8186, 0.9456], ["S", "2i", 0.4819, 0.3963, 0.4295]], "relaxed_in": "r²SCAN", "starting_structure": "a calculated one from the Materials Project"}, "values": {"host_band_gap_eV": 2.42, "stable_charges": [2, 0], "further_charges_may_be_stable": true, "transition_levels": [{"charges": "+2/0", "above_valence_band_eV": 0.86, "below_conduction_band_eV": 1.56}]}, "ground_state": {"method": "r²SCAN", "program": "our DFT code", "energy_above_hull_meV_per_atom": 0, "magnetic_order": "none"}, "notes_on_the_results": {"notes": ["Charges from +2 to 0 were calculated, in a supercell of 96 atoms whose images lie 12.8 Å apart. There, at one mean-value k-point, away from Γ, VASP relaxed eight defect structures with PBEsol, and then, with r²SCAN, the best at each charge that the defect held. A relaxation stops, often at its first step in the second functional, once it is predicted to gain under 4 meV more in the first or 8 meV in the second, and that gain is counted. One that runs out of steps may have up to 50 meV left. The size correction (after Kumagai and Oba) uses a static permittivity of 11.3 to 14.7 by axis. Of three sites it is on the one that is lowest at a charge of +2, by 0.54 and 0.84 eV in PBEsol. Its other charges were started only there, and on another site its levels may differ. Of the eleven sites that S has, only three were calculated.", "VASP then ran DD-RSH-CAM on three of the defect's structures and on the perfect cell, with the atoms held. Those are the states that were stable in r²SCAN or might become so, and the hybrid hasn't tested any other charge. The valence-band top is the perfect cell's highest level, moved by r²SCAN's step from its k-point to the true top, and the gap of 2.4 eV is DD-RSH-CAM's by our DFT code. DD-RSH-CAM's share of exact exchange falls from 100% at short range to 15% at long range, which is the inverse of the crystal's electronic permittivity, and is half way between at 0.4 Å.", "As the Fermi level rises through the gap, the defect's charge seems to go from +2 to 0. (+2/0) lies 0.86 eV above the valence-band top and 1.56 eV below the conduction-band bottom. It takes more than one electron at once (negative U), and there the charge +1 lies 0.30 eV higher. No negative state was found to be stable in the gap.", "Counting from the valence-band top, the study from r²SCAN's energies, in HSE06's gap of 2.0 eV, has (+2/0) at 0.52 eV. That puts (+2/0) 1.49 eV below HSE06's conduction-band bottom.", "At a charge of +2, its nearest Si (at first 2.15 Å away) moves about 0.9 Å outwards, and its nearest Ag (at first 2.56 Å away) moves about 0.65 Å outwards. At a charge of 0, one Ag atom nearby moves 1.5 Å towards the site, and then has 1 Si at 2.58 Å, 2 S at 2.74 to 2.87 Å and 3 Ag at 2.85 to 2.98 Å, while one other Ag atom moves 1.2 Å towards the site.", "No run was made at a negative charge, since the search stops where PBEsol shows no level of the defect's own for more electrons, so such a state isn't ruled out.", "The study in r²SCAN has these doubts, which the hybrid hasn't tested. A separate search, for the crystal's doping limits, found this defect lower, with a formation energy at the valence-band top of 3.22 eV at a charge of −1 and 4.86 eV at −2, though perhaps on another site. So a stable charge or a level may be missing or wrong here.", "The remaining notes are on the crystal's structure and ground state.", "The crystal's relaxation moved far from the starting structure."]}, "run_times": {"this_property": ["Our DFT code, r²SCAN DFPT permittivity and Born charges with their ground state (48 atoms, 24 k-points, further k-points of its own for the field's response): 11 min on 16 vCPUs (Intel Xeon).", "Our DFT code, RPA@r²SCAN dielectric matrix at one q-point with its ground state (48 atoms, 2 k-points, 4,101 empty bands, 100 eV screening cutoff): 14 min on 16 vCPUs (Intel Xeon).", "Our DFT code, DD-RSH-CAM single point (48 atoms, 6 k-points): 4.3 min on 32 vCPUs (Intel Xeon).", "Our DFT code, DD-RSH-CAM's screened stand-in single point with band energies (48 atoms, 6 k-points, bands at 1 k-point): 5.6 min on 32 vCPUs (Intel Xeon).", "Our DFT code, r²SCAN single point (48 atoms, 12 k-points): 7 s on 16 vCPUs (AMD EPYC).", "Our DFT code, HSE06 single point with band energies (48 atoms, 6 k-points, bands at 1 k-point): 4.8 min on 32 vCPUs (Intel Xeon).", "Our DFT code, r²SCAN single point with band energies (48 atoms, 30 k-points, bands at 4 k-points): 61 s on 16 vCPUs (Intel Xeon).", "Our DFT code, r²SCAN DFPT Γ-point phonons, permittivity and Born charges with their ground state (48 atoms, 24 k-points, further k-points of its own for the field's response): 38 min on 16 vCPUs (Intel Xeon).", "Our DFT code, r²SCAN DFPT Γ-point phonons with their ground state (48 atoms, 72 k-points): 70 min on 16 vCPUs (Intel Xeon).", "pydefect, finite-size charge corrections, 10 runs: 2 to 3 s each on 4 vCPUs, summing to 21 s.", "Its runs, timed or not, include those on the perfect crystal, and the semilocal search for the defect's structures."]}}